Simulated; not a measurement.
{"formula": "Ta2VTe6", "space_group": "C2/m", "property": "electric field gradients and quadrupole couplings", "method": {"name": "r²SCAN+rVV10", "program": "dft", "known_error": "In our tests on 74 crystals, none a known magnet or with a U, 83 quadrupole couplings lay typically 10% from the measured ones, but small ones can be far off, and in four salts with nearly degenerate d orbitals Fe's Mössbauer splittings were mostly 1.6 to 3 times too large."}, "notes": ["The gradients are for atoms at rest. Vzz is the tensor's principal value of largest size. A coupling is the size of eQVzz/h, for the isotope's tabulated quadrupole moment Q (Stone, IAEA, INDC(NDS)-0833, 2021). A site's number counts its element's sites in the structure's order.", "Spin–orbit coupling is left out, which can move the gradients at and beside Ta and Te. In our tests it moved some heavy elements' by next to nothing, and Bi's in Bi₂Se₃ by over half.", "The gradients are those of the magnetic state, whose order, uneven filling of the orbitals or slight distortion can give a site a gradient or an asymmetry that the structure's symmetry forbids. Where it makes a site's atoms differ, the largest is given. An NQR line leaves out the hyperfine field of that order, which would split it.", "The remaining notes are on the crystal's structure and ground state.", "r²SCAN+rVV10 can give a metal moments that are too large, or that the real one lacks, and can choose the wrong order."], "caution": "Some of these results are doubtful; see the notes after them.", "values": {"sites": {"Ta": {"Vzz_1e21_V_per_m2": -18.3, "asymmetry": 0.26, "isotope": "181Ta", "quadrupole_coupling_size_MHz": 1400, "highest_NQR_line_MHz": 298}, "V": {"Vzz_1e21_V_per_m2": 2.54, "asymmetry": 0.86, "Vzz_axis": "at 32° to its shortest bond (to Te)", "isotope": "51V", "quadrupole_coupling_size_MHz": 3.2, "highest_NQR_line_MHz": 0.631}, "Te1": {"Vzz_1e21_V_per_m2": -15.0, "asymmetry": 0.23}, "Te2": {"Vzz_1e21_V_per_m2": -13.7, "asymmetry": 0.71}, "Te3": {"Vzz_1e21_V_per_m2": -14.6, "asymmetry": 0.13}}}, "structure": {"cell": {"a": 17.636, "b": 3.711, "c": 8.206, "beta": 110.09}, "sites": [["Ta", "4i", 0.3494, 0, 0.6914], ["V", "2a", 0, 0, 0], ["Te", "4i", 0.1653, 0, 0.0711], ["Te", "4i", 0.173, 0, 0.5776], ["Te", "4i", 0.4928, 0, 0.25]], "relaxed_in": "r²SCAN+rVV10", "starting_structure": "a calculated one from the Alexandria database"}, "ground_state": {"method": "r²SCAN+rVV10", "program": "dft", "energy_above_hull_meV_per_atom": 32, "magnetic_order": "antiferromagnetic"}, "notes_on_the_results": {"notes": ["By Löwdin's projections, V's d orbitals hold 3.91 electrons, and dxy + dx²−y² − (dxz + dyz)/2 − dz² is +0.11, with z along the axis of Vzz. These counts move charge from anions to cations, so they compare only between sites with like neighbours, and to about 0.03 electron. A positive imbalance makes Vzz more positive, but uneven p orbitals, which aren't counted, often outweigh it.", "At Ta, Te1, Te2 and Te3, a coarser mesh of k-points may change the gradient by up to a quarter, or by 0.04 × 10²¹ V/m² where it is small.", "Where the asymmetry is near 1, Vzz's sign and axis say little.", "The remaining notes are on the crystal's structure and ground state.", "In its magnetic order, a distortion shifts atoms by up to 0.01 Å, which is averaged out in the structure that is given."]}, "run_times": {"this_property": ["r²SCAN+rVV10 single point with electric field gradients, 2 runs (18 atoms, spin-polarised): 79 s (210 k-points) and 2.9 min (378 k-points) on 16 vCPUs (AMD EPYC).", "r²SCAN+rVV10 single point (18 atoms, 210 k-points, spin-polarised): 1.9 min on 16 vCPUs (AMD EPYC).", "Together these used 98 vCPU-minutes."]}}